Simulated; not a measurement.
{"formula": "Cu2AgAu2", "space_group": "P4/mbm", "property": "optical response and colour of a metal", "method": {"name": "r²SCAN", "program": "dft", "known_error": "In our tests on 21 metals, its reflectance near 633 nm missed the measured one by 4 percentage points in the median, but by 19 to 28 in copper, TiN and AuAl₂, and in an earlier test by 38 in VN."}, "notes": ["The spectrum is that of independent particles, without local fields or spin–orbit coupling. The free electrons' damping isn't calculated, but taken as 0.1 eV. The transitions between bands are smeared by 0.1 eV, and their lifetimes, which would smooth peaks and dips, are left out.", "A reflectance is a flat surface's at normal incidence, and the colour is that of its mirror reflection in daylight. They and ε are means over polarisations. The film is free-standing and has that mean ε, and the sunlight is AM1.5G. The sphere is far smaller than the wavelength, and a value for a range is a mean over photon energy.", "r²SCAN puts the filled d bands of Cu, Ag and Au too high, so any transitions from them begin too low, in a true metal by some tenths of an eV.", "The lowest plasmon is taken as the first energy at which ε₁ rises through zero with an ε₂ under 2, or under 5 if that zero is sharp."], "structure": {"cell": {"a": 7.382, "c": 2.857}, "sites": [["Cu", "4g", 0.1207, 0.6207, 0], ["Ag", "2a", 0, 0, 0], ["Au", "4h", 0.3252, 0.8252, 0.5]], "relaxed_in": "r²SCAN", "starting_structure": "a calculated one from the Alexandria database"}, "values": {"unscreened_plasma_energy_of_free_electrons_eV": 6.48, "least_unscreened_plasma_energy_over_polarisations_eV": 5.78, "polarisation_of_plasmon_and_onset": "along c", "lowest_plasmon_eV": null, "interband_onset_eV": null, "reflectance_percent": {"450 nm": 59, "550 nm": 61, "633 nm": 67, "650 nm": 70}, "permittivity_at_633_nm": {"ε1": -9.9, "ε2": 11}, "interband_ε2": {"0.5 eV": 73, "0.75 eV": 42, "1 eV": 31, "1.25 eV": 22, "1.5 eV": 15, "2 eV": 10, "3 eV": 7.8, "5 eV": 4.3}, "plasmonic_quality_−ε1/ε2_at_633_nm": 0.92, "colour_CIELAB": {"L*": 83, "a*": 3, "b*": 3, "C*": 4}, "sunlight_absorbed_by_an_opaque_piece_percent": 27, "daylight_through_a_10_nm_film_percent": 34, "width_of_hyperbolic_range_eV": 0.0, "absorption_of_a_small_sphere_in_water_um2_per_um3": {"400 to 700 nm": 24, "700 to 1350 nm": 3.0}, "mean_interband_ε2_from_800_to_2500_nm": 33}, "ground_state": {"method": "r²SCAN", "program": "dft", "energy_above_hull_meV_per_atom": 59, "magnetic_order": "none"}, "notes_on_the_results": {"notes": ["The free electrons' plasma energy is 6.48 eV (5.8 across c and 7.7 along c). The plasmon is given for light polarised along c, where the crystal conducts best. That polarisation's ε₁ first rises through zero at 5.80 eV, but with an ε₂ of 3.3 that is too damped to count as a plasmon. With such a loss a zero counts only if its width is under a fifth of its energy, and this one's width is 3.52 eV. That polarisation has no plasmon up to 23 eV.", "For light polarised along c, the ε₂ of the transitions between bands is already over 1 at 0.3 eV, the lowest energy that is looked at, so no onset is given.", "At 633 nm, depending on the polarisation, it reflects 66% across c and 71% along c, a contrast of 5 points.", "The absorption of a small sphere of it in water has no strong, clear peak between 0.5 and 5 eV, but rises to 94 μm² per μm³ by 5 eV. The sphere's plasmon needs ε₁ near −3.5 and a small ε₂.", "From 5.80 eV to 5.97 eV, ε₁ is negative for one polarisation and positive for another. But to count as hyperbolic it has to be larger in size than ε₂ in both, and no such range is 0.05 eV wide. Within that stretch it comes nearest at 5.87 eV, where ε is −0.12 + 3.4i across c and 0.12 + 3.3i along c."]}, "run_times": {"this_property": ["r²SCAN single point with independent-particle optics (10 atoms, 400 k-points, 200-point k-mesh for the optics, 147 bands, k·p interpolation between the k-points): 58 s on 4 vCPUs (AMD EPYC)."]}}